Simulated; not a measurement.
{"material": "amorphous SiO₂/largely crystalline HfO₂ with an oxide layer of 75% Pr and 25% Ba", "family": "dipole layers between amorphous silica and largely crystalline hafnia", "design": {"dopant": "Ba", "codopant": "Pr", "share": 75}, "added_cations_1e14_per_cm2": {"Ba": 1.81, "Pr": 5.44}, "method": "Learned potentials made this structure. NEP89 quenched the two films, and PET-MAD relaxed them, and then, with every mass set to 25 u, melted the middle of the stack at 5000 K, held it at 3200 K for 4.5 ps, cooled it to 1400 K in 9 ps and then to 100 K, and relaxed it. r²SCAN in our DFT code at 500 eV (PAW, Γ point, dipole correction) then relaxed it for up to 12 steps, towards 0.12 eV/Å. Atoms tagged 0 stayed where the potentials put them, and those tagged 2 moved as one body. The undoped stacks' and crystalline oxides' values were calculated beforehand in our DFT code, with the same PAW files. A threshold shift is the vacuum step of a blank, which is the same stack with a layer of HfO₂, less this stack's. The learned potential is poor for open 4f shells, so it melted La in place of Pr, and only the DFT relaxation tells the two apart. There Pr is trivalent, with its 4f electrons held in the core, so their levels are left out of the gap.", "check_against_measurements": "This method missed its check: for six elements, differences between mean shifts were 0.32 V off, where 0.25 was allowed and predicting no change gives 0.44. That supports a large change's direction, and not its size. The other quantities are unchecked. No measured shift was compared for Ba. No measured shift was compared for Pr.", "limits": "There is no silicon channel, gate metal or fixed charge, and the layer was put at the interface by hand. The potentials have no explicit long-range electrostatics. PET-MAD's energies favour large dipoles more than r²SCAN's do, so it probably exaggerates differences between layers. The slab's free faces can set its gap. The melt's height is fixed by an assumed volume for each oxide, which the added thickness mostly repeats.", "note": "This is one small glass. Its step scatters from glass to glass by 0.6 to 1.2 V, depending on the layer, so only the mean of many is a prediction. A state's shares are as our DFT code divides it among the atoms, and another division would give other shares.", "caution": "Some of these results are doubtful; see the notes after them.", "zero_of_the_shifts": "The blank only adds HfO₂ to HfO₂, which should shift nothing, yet its vacuum step lies 0.26 ± 0.05 V from that of the stack with no layer, for an unknown cause. So the zero of these shifts is unsure by about that much, and those from the blank were mostly more negative than the measured ones.", "threshold_shift_of_all_cells_V": {"mean": -0.905, "standard_error": 0.081, "cells": 128, "mean_from_the_stack_with_no_layer": -0.641}, "r2SCAN": {"vacuum_step_hafnia_less_silica_eV": -1.48, "slab_gap_eV": 4.015, "highest_filled_state_shares": {"Si": 0.03, "O": 0.95, "Hf": 0.0, "Ba": 0.0, "Pr": 0.02}, "lowest_empty_state_shares": {"Si": 0.0, "O": 0.4, "Hf": 0.6, "Ba": 0.0, "Pr": 0.0}, "threshold_shift_V": 0.518, "largest_force_left_eV_per_angstrom": 0.535, "dopants": {"Ba": {"effective_coordination_number": 5.57, "oxygen_bond_angstrom": 2.727, "share_of_its_oxygens_on_Si": 0.58, "share_of_its_oxygens_on_Hf": 0.58}, "Pr": {"effective_coordination_number": 5.83, "oxygen_bond_angstrom": 2.421, "share_of_its_oxygens_on_Si": 0.41, "share_of_its_oxygens_on_Hf": 0.59}}, "Si_O_Si_bridges": 42, "oxygens_on_one_Si": 12, "O_O_bonds": 0}, "structure_from_the_learned_potentials": {"cell_angstrom": [10.5, 10.5, 30.0], "elements": "Si O Si O O Si Si O Si O O O O Si O Si O O O O Si O Si O O Si Si Si O O O O Si O O Si O O O Si O O O Si O Si O O O O O O O Si Si O O O O O O O Si Si Si O Si O O Si O O Hf Hf Hf Hf Hf O O O Hf Hf O Hf Hf O O O O O O Hf O O O O O O Hf Hf O Hf O O O O O O Hf O O O Hf O Hf O Hf Hf O O O O O Hf O Hf O O O O O Hf Hf O Hf Hf O O O O O O O O O O Ba O O O Pr O O Pr O Ba Pr O O O Pr Pr Pr", "tags": "1111001010010000000001011110000101010010101000101011001100011111111100112221222221112211211212121111121211121212221211212212121212211221211121221111111111111111111", "positions_angstrom": [[7.06, 4.797, 9.29], [6.104, 10.105, 12.264], [0.926, 1.854, 11.46], [0.751, 8.463, 12.609], [0.617, 8.298, 5.97], [5.634, 7.336, 8.651], [8.262, 5.382, 11.867], [6.863, 6.361, 9.1], [9.791, 8.311, 11.799], [8.092, 10.269, 8.046], [0.619, 5.64, 6.106], [5.07, 7.902, 10.022], [3.835, 1.949, 5.48], [0.667, 4.243, 6.936], [4.625, 6.351, 7.825], [8.202, 0.136, 6.452], [4.425, 3.103, 7.721], [7.179, 9.641, 5.64], [0.771, 4.534, 8.534], [8.822, 2.155, 8.68], [4.677, 1.736, 8.56], [5.665, 4.215, 9.914], [8.435, 2.931, 7.314], [2.116, 9.017, 10.389], [7.656, 1.522, 13.0], [4.075, 4.002, 10.093], [7.632, 0.087, 12.126], [1.352, 7.004, 6.566], [7.817, 1.752, 6.329], [5.42, 7.312, 5.478], [9.778, 3.491, 6.614], [10.069, 8.842, 10.283], [3.579, 0.453, 6.123], [5.902, 8.307, 16.918], [2.006, 3.444, 6.503], [2.338, 8.469, 11.933], [9.753, 10.49, 5.972], [1.272, 7.04, 8.199], [3.274, 9.564, 12.746], [5.799, 8.831, 6.045], [8.71, 9.366, 12.463], [2.869, 7.014, 6.017], [1.971, 1.362, 12.583], [7.788, 0.97, 9.095], [6.238, 1.427, 8.884], [0.658, 9.84, 6.468], [8.267, 4.658, 10.386], [2.009, 0.063, 5.913], [1.37, 5.881, 10.76], [0.725, 9.852, 8.077], [7.967, 0.499, 10.595], [9.299, 6.738, 11.992], [3.978, 0.544, 7.701], [3.627, 3.347, 6.326], [1.928, 4.696, 11.829], [0.849, 0.793, 10.215], [5.976, 8.555, 7.638], [4.214, 4.76, 5.727], [7.401, 4.099, 7.837], [3.568, 4.294, 11.617], [7.208, 9.252, 14.974], [3.986, 2.278, 9.979], [8.982, 2.525, 13.156], [1.662, 5.706, 9.186], [6.787, 7.818, 15.588], [6.832, 5.903, 12.246], [0.823, 9.749, 9.698], [3.123, 7.122, 12.214], [4.566, 9.791, 5.562], [4.319, 6.324, 6.222], [9.918, 1.88, 12.029], [3.13, 4.941, 9.17], [6.827, 4.393, 22.99], [9.415, 2.64, 24.088], [4.164, 9.642, 24.081], [2.359, 4.645, 19.064], [9.417, 9.639, 24.086], [8.268, 0.893, 24.514], [5.418, 6.141, 22.505], [2.697, 6.142, 22.701], [1.581, 4.393, 22.992], [5.293, 5.947, 20.297], [2.684, 4.44, 17.137], [0.272, 2.448, 20.371], [9.414, 6.138, 24.088], [5.458, 4.396, 24.465], [9.228, 7.989, 20.561], [0.98, 4.422, 20.747], [0.208, 7.895, 24.454], [6.159, 7.867, 20.649], [6.643, 2.527, 18.833], [1.581, 7.893, 22.985], [1.462, 1.878, 16.298], [8.267, 4.393, 24.516], [9.612, 2.225, 14.597], [0.208, 4.388, 24.462], [5.145, 3.825, 16.337], [1.43, 0.791, 20.837], [2.285, 7.944, 18.694], [2.741, 0.688, 19.101], [1.871, 2.593, 19.078], [6.83, 7.888, 22.986], [3.762, 9.288, 19.316], [2.694, 2.645, 22.704], [6.71, 0.917, 20.893], [8.205, 1.337, 16.959], [4.187, 1.056, 20.441], [0.17, 2.635, 22.506], [5.477, 2.672, 20.41], [7.948, 6.139, 22.694], [6.081, 5.955, 18.496], [5.415, 2.651, 22.505], [6.831, 0.893, 22.986], [2.694, 9.643, 22.693], [10.415, 9.624, 20.332], [5.457, 0.894, 24.453], [10.008, 2.339, 16.553], [5.404, 9.807, 20.344], [8.268, 7.886, 24.514], [8.82, 5.679, 19.26], [7.943, 2.644, 22.7], [3.018, 7.896, 24.512], [9.591, 2.569, 18.74], [4.165, 2.644, 24.091], [1.301, 7.946, 20.76], [1.578, 0.892, 22.987], [9.15, 9.801, 18.72], [3.017, 0.891, 24.512], [3.56, 6.425, 19.29], [0.166, 9.644, 22.501], [5.458, 7.893, 24.457], [8.099, 1.01, 19.086], [3.52, 2.66, 16.312], [3.017, 4.396, 24.522], [4.166, 6.143, 24.09], [10.299, 6.304, 20.392], [5.417, 9.638, 22.498], [9.404, 0.925, 20.689], [9.603, 4.206, 16.509], [6.535, 4.413, 20.896], [0.173, 6.138, 22.508], [1.53, 4.883, 13.34], [0.208, 0.888, 24.46], [7.94, 9.64, 22.704], [3.995, 1.242, 17.602], [4.075, 4.117, 20.077], [10.475, 5.918, 14.896], [6.53, 10.126, 18.715], [5.688, 6.986, 14.722], [1.021, 6.246, 18.766], [4.424, 6.174, 16.549], [2.6, 7.712, 16.791], [4.107, 1.416, 14.792], [4.268, 1.156, 12.478], [1.289, 9.773, 18.691], [1.731, 10.345, 14.741], [7.598, 4.357, 17.691], [8.784, 4.163, 12.912], [7.988, 6.89, 16.224], [1.274, 3.375, 11.059], [5.375, 7.669, 12.284], [6.157, 0.239, 16.335], [7.774, 7.852, 18.567]]}, "structure_after_r2SCAN": {"cell_angstrom": [10.5, 10.5, 30.0], "elements": "Si O Si O O Si Si O Si O O O O Si O Si O O O O Si O Si O O Si Si Si O O O O Si O O Si O O O Si O O O Si O Si O O O O O O O Si Si O O O O O O O Si Si Si O Si O O Si O O Hf Hf Hf Hf Hf O O O Hf Hf O Hf Hf O O O O O O Hf O O O O O O Hf Hf O Hf O O O O O O Hf O O O Hf O Hf O Hf Hf O O O O O Hf O Hf O O O O O Hf Hf O Hf Hf O O O O O O O O O O Ba O O O Pr O O Pr O Ba Pr O O O Pr Pr Pr", "tags": "1111001010010000000001011110000101010010101000101011001100011111111100112221222221112211211212121111121211121212221211212212121212211221211121221111111111111111111", "positions_angstrom": [[7.058, 4.801, 9.272], [5.728, 10.277, 12.016], [0.632, 1.969, 11.311], [0.384, 8.72, 12.692], [0.617, 8.298, 5.97], [5.634, 7.336, 8.651], [8.038, 5.579, 11.809], [6.863, 6.361, 9.1], [9.49, 8.478, 11.771], [8.092, 10.269, 8.046], [0.619, 5.64, 6.106], [4.896, 7.919, 9.913], [3.835, 1.949, 5.48], [0.667, 4.243, 6.936], [4.625, 6.351, 7.825], [8.202, 0.136, 6.452], [4.425, 3.103, 7.721], [7.179, 9.641, 5.64], [0.771, 4.534, 8.534], [8.822, 2.155, 8.68], [4.677, 1.736, 8.56], [5.672, 4.192, 9.873], [8.435, 2.931, 7.314], [1.912, 9.17, 10.571], [7.363, 1.761, 12.755], [4.09, 4.024, 10.033], [7.283, 0.201, 12.112], [1.352, 7.004, 6.566], [7.817, 1.752, 6.329], [5.42, 7.312, 5.478], [9.778, 3.491, 6.614], [9.89, 8.957, 10.27], [3.579, 0.453, 6.123], [5.409, 9.548, 16.273], [2.006, 3.444, 6.503], [2.013, 8.726, 12.174], [9.753, 10.49, 5.972], [1.272, 7.04, 8.199], [2.935, 9.805, 12.958], [5.799, 8.831, 6.045], [8.332, 9.415, 12.435], [2.869, 7.014, 6.017], [1.49, 1.36, 12.51], [7.788, 0.97, 9.095], [6.238, 1.427, 8.884], [0.658, 9.84, 6.468], [8.228, 4.741, 10.39], [2.009, 0.063, 5.913], [1.428, 5.859, 10.823], [0.725, 9.852, 8.077], [7.864, 0.48, 10.597], [9.154, 6.87, 11.948], [3.978, 0.544, 7.701], [3.627, 3.347, 6.326], [2.008, 4.63, 11.835], [0.622, 0.914, 10.07], [5.976, 8.555, 7.638], [4.214, 4.76, 5.727], [7.401, 4.099, 7.837], [3.63, 4.329, 11.574], [6.943, 10.364, 14.449], [3.947, 2.3, 9.952], [8.678, 2.751, 12.907], [1.649, 5.709, 9.208], [6.532, 8.979, 15.161], [6.61, 6.192, 12.032], [0.671, 9.831, 9.703], [2.701, 7.342, 12.614], [4.566, 9.791, 5.562], [4.319, 6.324, 6.222], [9.606, 2.291, 11.681], [3.123, 4.966, 9.15], [6.122, 5.753, 22.283], [8.71, 4.0, 23.382], [3.459, 11.002, 23.375], [1.746, 5.959, 18.316], [8.712, 11.0, 23.379], [7.563, 2.253, 23.807], [4.713, 7.501, 21.799], [1.991, 7.502, 21.994], [0.876, 5.753, 22.286], [4.666, 7.271, 19.586], [2.108, 5.691, 16.381], [-0.38, 3.798, 19.719], [8.709, 7.499, 23.381], [4.753, 5.756, 23.758], [8.66, 9.331, 19.895], [0.372, 5.789, 20.082], [-0.497, 9.255, 23.748], [5.432, 9.23, 19.935], [6.081, 4.008, 18.181], [0.876, 9.253, 22.278], [0.992, 2.713, 16.178], [7.561, 5.753, 23.81], [9.428, 2.387, 14.29], [-0.498, 5.748, 23.756], [4.543, 5.189, 15.413], [0.755, 2.123, 20.063], [1.659, 9.27, 18.001], [2.009, 2.139, 18.024], [1.192, 4.003, 18.432], [6.125, 9.248, 22.28], [3.084, 10.685, 18.441], [1.988, 4.005, 21.998], [5.982, 2.29, 20.197], [7.522, 2.676, 16.364], [3.474, 2.473, 19.517], [-0.536, 3.995, 21.8], [4.798, 4.035, 19.669], [7.243, 7.499, 21.988], [5.537, 7.174, 17.82], [4.71, 4.011, 21.799], [6.126, 2.253, 22.28], [1.988, 11.003, 21.987], [9.793, 11.004, 19.605], [4.752, 2.254, 23.747], [9.521, 3.285, 16.093], [4.606, 11.223, 19.612], [7.562, 9.246, 23.807], [8.233, 6.948, 18.672], [7.238, 4.004, 21.993], [2.312, 9.256, 23.805], [8.932, 3.904, 18.099], [3.459, 4.004, 23.384], [0.716, 9.289, 20.04], [0.873, 2.252, 22.28], [8.474, 11.191, 18.06], [2.312, 2.251, 23.806], [2.995, 7.771, 18.486], [-0.539, 11.004, 21.794], [4.753, 9.253, 23.751], [7.38, 2.374, 18.49], [3.088, 3.974, 15.279], [2.312, 5.756, 23.815], [3.461, 7.503, 23.384], [9.722, 7.63, 19.704], [4.712, 10.998, 21.792], [8.723, 2.281, 20.047], [9.276, 5.122, 15.657], [5.857, 5.765, 20.238], [-0.532, 7.498, 21.801], [1.814, 4.606, 13.449], [-0.498, 2.248, 23.754], [7.235, 11.0, 21.998], [3.516, 2.792, 16.847], [3.42, 5.5, 19.372], [10.863, 6.666, 14.493], [5.847, 11.47, 18.074], [5.645, 7.88, 14.379], [0.418, 7.536, 18.042], [3.966, 7.462, 16.01], [1.953, 8.911, 16.084], [3.973, 2.348, 14.263], [3.848, 1.302, 12.26], [0.595, 11.028, 17.896], [0.861, 10.923, 14.729], [7.296, 5.704, 16.956], [8.419, 4.369, 12.872], [7.682, 8.186, 16.016], [1.353, 3.38, 10.993], [5.037, 7.84, 12.136], [5.618, 1.432, 15.703], [7.117, 9.192, 18.1]]}, "notes_on_the_results": {"known_limit": "Where our DFT code holds a lanthanide's 4f shell in the core, it uses pslibrary's PAW files with an added f projector. That projector was set by agreement with VASP, so a repeat in VASP isn't wholly independent. "}, "run_times": ["melt and quench of 2 cells with the learned potential PET-MAD, 64 runs (163 atoms): 4,009 to 5,451 s each on 4 vCPUs (AMD EPYC).", "r²SCAN relaxation in our DFT code, 128 runs (163 atoms): 138 to 1,197 s each on 16 vCPUs (AMD EPYC, Intel Xeon).", "HSE06 single point in our DFT code, 4 runs (163 atoms): 580 to 788 s each on 16 vCPUs (AMD EPYC)."]}